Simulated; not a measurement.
{"formula": "Sr6Nb2O11", "space_group": "P1", "property": "Pockels effect", "method": {"name": "r²SCAN perturbation theory for χ⁽²⁾, the Raman tensors, the Born charges and the vibrations at Γ, in a clamped cell at 0 K and at low optical frequency", "program": "The DFT code, with our own scripts for combining those by Veithen, Gonze and Ghosez's formula", "known_error": "In our tests on ten bulk crystals with gaps over 1.5 eV in r²SCAN, a main entry was typically 16% from the measured one and 0.6 to 1.3 times it, but three or four times off against films of AlN and GaN, and other entries were rougher."}, "notes": ["r is in Voigt's notation, with x along a and y in the plane of a and b. Symmetry gives the entries that aren't listed, and all change sign in the inverted crystal.", "Each largest value is over all polarisations of the light and directions of the field. The field's sense, which isn't given, is the one that makes r positive, and its parts' signs follow that.", "A field E changes the refractive index n by −n³rE/2.", "The electrons' and the ions' parts are given for the six largest entries only.", "The remaining notes are on the crystal's structure and ground state.", "In a wide-gap oxide of Ti, V, Nb, Ta, Mo or W, the gap in r²SCAN is typically 0 to 15% below the measured edge of absorption, by our tests."], "values": {"largest_r_pm_per_V": 1.21, "largest_n3r_pm_per_V": 8.88, "largest_n3r_over_the_permittivity_along_the_field_pm_per_V": 0.5, "of_the_largest_r": {"light_polarised": "at θ = 88° from z and φ = −117° from x", "field": "at θ = 84° from z and φ = 56° from x", "electrons_part_pm_per_V": 0.26, "ions_part_pm_per_V": 0.95, "clamped_permittivity_along_the_field": 17.9}, "r_pm_per_V": {"r22": -0.78, "r21": -0.5, "r62": -0.42, "r32": 0.33, "r61": -0.31, "r43": 0.21, "r23": -0.2, "r52": 0.19, "r13": 0.19, "r12": -0.17, "r11": -0.13, "r41": -0.13, "r31": 0.06, "r53": -0.05, "r51": 0.03, "r33": -0.02, "r42": 0.01, "r63": 0.0}, "electrons_parts_pm_per_V": {"r22": -0.21, "r21": -0.06, "r62": -0.06, "r32": 0.2, "r61": -0.07, "r43": 0.2}, "ions_parts_pm_per_V": {"r22": -0.57, "r21": -0.44, "r62": -0.35, "r32": 0.12, "r61": -0.24, "r43": 0.0}, "refractive_indices_for_light_polarised": {"at θ = 85° from z and φ = −36° from x": 1.923, "at θ = 50° from z and φ = 58° from x": 1.943, "at θ = 40° from z and φ = −132° from x": 1.945}}, "structure": {"cell": {"a": 5.952, "b": 5.962, "c": 19.284, "alpha": 81.7, "beta": 82.42, "gamma": 60.09}, "sites": [["Sr", "1a", 0, 0, 0], ["Sr", "1a", 0.0257, 0.081, 0.8166], ["Sr", "1a", 0.177, 0.2625, 0.402], ["Sr", "1a", 0.2273, 0.3586, 0.2186], ["Sr", "1a", 0.3091, 0.3161, 0.0301], ["Sr", "1a", 0.3882, 0.4441, 0.689], ["Sr", "1a", 0.4734, 0.5877, 0.5004], ["Sr", "1a", 0.5252, 0.6342, 0.3178], ["Sr", "1a", 0.6641, 0.7178, 0.9011], ["Sr", "1a", 0.6924, 0.7954, 0.7183], ["Sr", "1a", 0.8271, 0.8905, 0.5292], ["Sr", "1a", 0.8774, 0.0428, 0.1888], ["Nb", "1a", 0.0281, 0.2454, 0.6093], ["Nb", "1a", 0.342, 0.3997, 0.8596], ["Nb", "1a", 0.6742, 0.6796, 0.1093], ["Nb", "1a", 0.8483, 0.9568, 0.359], ["O", "1a", 0.0065, 0.6797, 0.1093], ["O", "1a", 0.0528, 0.5182, 0.7954], ["O", "1a", 0.0836, 0.0691, 0.2964], ["O", "1a", 0.0968, 0.6719, 0.9236], ["O", "1a", 0.1479, 0.7031, 0.4167], ["O", "1a", 0.1601, 0.0632, 0.529], ["O", "1a", 0.1831, 0.4761, 0.5817], ["O", "1a", 0.2153, 0.1081, 0.6901], ["O", "1a", 0.2337, 0.1548, 0.9126], ["O", "1a", 0.4443, 0.6453, 0.802], ["O", "1a", 0.4863, 0.8041, 0.0288], ["O", "1a", 0.5194, 0.0392, 0.1369], ["O", "1a", 0.5411, 0.5553, 0.1898], ["O", "1a", 0.5443, 0.2005, 0.3047], ["O", "1a", 0.5903, 0.1199, 0.7984], ["O", "1a", 0.6244, 0.8425, 0.422], ["O", "1a", 0.6283, 0.2911, 0.9244], ["O", "1a", 0.6967, 0.5777, 0.6097], ["O", "1a", 0.7522, 0.2404, 0.4214], ["O", "1a", 0.7976, 0.0904, 0.6361], ["O", "1a", 0.9023, 0.32, 0.0817], ["O", "1a", 0.9294, 0.6883, 0.2941]], "relaxed_in": "r²SCAN", "starting_structure": "a calculated one from the Alexandria database"}, "ground_state": {"method": "r²SCAN", "program": "dft", "energy_above_hull_meV_per_atom": 0, "magnetic_order": "none"}, "notes_on_the_results": {"notes": ["The electrons' response keeps r²SCAN's own gap, which is about 4.1 eV on its k-mesh, though a mesh can miss the band edges. The cell is clamped, as above its acoustic resonances, so the part that a piezoelectric strain adds is left out.", "The product n³r is largest for about the same light and field as r.", "The ratio of n³r to the clamped permittivity along the field is largest for about the same light and field as r."]}, "run_times": {"this_property": ["r²SCAN DFPT Raman tensors and χ⁽²⁾ with their ground state (38 atoms, 9 k-points, further k-points of its own for the field's response): 8.1 min on 16 vCPUs (Intel Xeon).", "r²SCAN DFPT Γ-point phonons, permittivity and Born charges with their ground state (38 atoms, 16 k-points, further k-points of its own for the field's response): 7.5 min on 16 vCPUs (Intel Xeon).", "Together these used 4.2 vCPU-hours."]}}